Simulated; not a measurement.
{"formula": "Al2CS", "space_group": "I-42d", "property": "effective masses", "method": {"name": "r²SCAN without spin–orbit coupling or phonons, as the bare bands' conductivity masses, averaged over each edge's carriers at 300 K", "program": "The DFT code and BoltzTraP2 26.3.1", "known_error": "In our tests against HSE06 with spin–orbit coupling, r²SCAN's mean masses were 8% off for the electrons of 12 semiconductors and 13% off for the holes of nine, which were mostly too light."}, "notes": ["A carrier's mass is the harmonic mean over directions.", "The distance to the next band is the least at one k-point, among the states within 0.1 eV of the edge.", "The remaining notes are on the crystal's structure and ground state.", "The gap in r²SCAN is typically 20 to 30% too narrow, by our tests."], "values": {"electron_mass_mₑ": 0.33, "electron_masses_by_direction_mₑ": {"in the ab plane": 0.28, "along c": 0.54}, "electron_density_of_states_mass_mₑ": 0.34, "effective_density_of_conduction_states_at_300_K_per_cm3": 5.1e+18, "conduction_bottom_at": "Γ", "distance_to_the_next_conduction_band_eV": 1.83, "hole_mass_mₑ": 0.85, "hole_masses_by_direction_mₑ": {"in the ab plane": 0.76, "along c": 1.1}, "hole_density_of_states_mass_mₑ": 3.0, "effective_density_of_valence_states_at_300_K_per_cm3": 1.3e+20, "valence_top_at": "Γ", "distance_to_the_next_valence_band_eV": 0.0}, "structure": {"cell": {"a": 5.015, "c": 9.681}, "sites": [["Al", "8d", 0.1762, 0.25, 0.125], ["C", "4a", 0, 0, 0], ["S", "4b", 0, 0, 0.5]], "relaxed_in": "r²SCAN", "starting_structure": "a calculated one from the Open Quantum Materials Database"}, "ground_state": {"method": "r²SCAN", "program": "dft", "energy_above_hull_meV_per_atom": 0, "magnetic_order": "none"}, "notes_on_the_results": {"notes": ["Two bands meet at the valence top."]}, "run_times": {"this_property": ["r²SCAN single point with band energies, 2 runs (8 atoms, 75 k-points): 7 s (bands at 50 k-points) and 14 s (bands at 205 k-points) on 4 vCPUs (Intel Xeon).", "r²SCAN single point with band energies, 4 runs (8 atoms, 75 k-points): from 4 s (bands at 264 k-points) to 5 s (bands at 320 k-points) on 16 vCPUs (AMD EPYC), summing to 18 s.", "BoltzTraP2, band interpolation and Boltzmann transport (8 atoms, 5 bands, 737 irreducible k-points): 32 s on 4 vCPUs (AMD EPYC).", "Together these used 8.3 vCPU-minutes."]}}